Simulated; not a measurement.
{"formula": "Cs2IrCl2F4", "space_group": "I4/mmm", "property": "magnetic ground state among collinear orders", "method": {"name": "r²SCAN+rVV10", "program": "The DFT code, and the DFT code for spin–orbit coupling, in r²SCAN's locally collinear form", "known_error": "On insulators without a U in our tests, it told rightly whether a magnet has a net moment or is an antiferromagnet in 124 of 135, missed measured ordered moments by 0.4 μB on average, and gave an order to 9 of 22 that really have none. Its competing phases and elements may have used any of our builds. Put on one zero, their energies agreed within 0.13 meV per atom in nine of ten, but about one magnetic run in fifty ended in another state."}, "notes": ["The moments are spins alone, and a site's is that within a sphere whose radius is about 0.4 of its atom's shortest bond. That holds only a third to three quarters of a 4d or 5d ion's spin.", "The values with spin–orbit coupling rest on a further run, with no atom moved and the spins started along c. All the others leave it out.", "Without a U, the gap in r²SCAN+rVV10 of a compound with moments on an open d shell can be several times too narrow.", "The magnetic orders were compared without spin–orbit coupling, which is strong on Ir, and can change which is lowest."], "caution": "Some of these results are doubtful; see the notes after them.", "structure": {"cell": {"a": 6.937, "c": 8.253}, "sites": [["Cs", "4d", 0, 0.5, 0.25], ["Ir", "2a", 0, 0, 0], ["Cl", "4e", 0, 0, 0.2838], ["F", "8h", 0.1972, 0.1972, 0]], "relaxed_in": "r²SCAN+rVV10", "starting_structure": "a calculated one from the Alexandria database"}, "values": {"magnetic_order": "ferromagnetic", "kind_of_order_is_decided_in_this_method": false, "net_moment_μB_per_formula_unit": 1.0, "magnetisation_T": 0.059, "site_moments_μB": {"Ir": 0.52, "F": 0.06}, "with_spin_orbit": {"sizes_of_spin_moments_μB": {"Ir": 0.21}, "net_spin_moment_μB_per_formula_unit": 0.37}, "without_it_on_the_same_k_points": {"sizes_of_spin_moments_μB": {"Ir": 0.52}, "net_spin_moment_μB_per_formula_unit": 1.0}, "list_of_orders": [{"order": "spins opposed in all of the Ir–Ir pairs at 6.41 Å and none at 6.94 Å", "energy_meV_per_magnetic_atom": -0.1}, {"order": "spins opposed in half of the Ir–Ir pairs at 6.41 Å and half at 6.94 Å", "energy_meV_per_magnetic_atom": 0.0}, {"order": "spins opposed in half of the Ir–Ir pairs at 6.41 Å and all at 6.94 Å", "energy_meV_per_magnetic_atom": 0.0}, {"order": "parallel spins", "energy_meV_per_magnetic_atom": 0}]}, "ground_state": {"method": "r²SCAN+rVV10", "program": "The DFT code, and the DFT code for spin–orbit coupling, in r²SCAN's locally collinear form", "energy_above_hull_meV_per_atom": 5}, "notes_on_the_results": {"notes": ["By their coarse meshes of k-points, the list's energies can be several meV off.", "The lowest orders that were compared lie within 1 meV per magnetic atom of each other, so in this method the crystal would order only below about 10 K, if at all, unless other pairs of spins couple more strongly.", "The magnetic order is undecided, since the lowest states are too close to rank with confidence. One of them has opposed spins and no net moment, and the values are for another.", "No state is clearly lower than this one, of those found from nine collinear starts. The list's distances and energies, per Ir, are from rougher runs with fewer k-points, on the structure relaxed from parallel spins. With the full k-points, and relaxed only where that promised a gain, the best other state lies 0.1 meV per Ir lower. That is so slight that parallel spins are shown by convention. The gap depends on the order: in r²SCAN+rVV10 and on the same k-points, another state, with opposed spins and no net moment, has a gap that is 0.11 eV wider. The list leaves out the state without moments, which lies at +378.", "The two runs' gaps are 0.62 eV with the coupling and 0.56 eV without it, and the gap that is given adds that change to the ground state's own.", "With spin–orbit coupling, Ir's spin density can point many ways within each atom, and r²SCAN has no unique form for that. The run with it takes the locally collinear form, which follows the spin's direction at each point. The gap and Ir's spin can depend strongly on that choice, and on the code. The projected form, which is the DFT code's default and takes only the spin along one axis, tends to give narrower gaps, and the multicollinear form wider ones. None is known to be the most accurate.", "The integral of the spin density's size, whatever its direction, is 1.09 μB per formula unit with the coupling and 1.10 without it."]}}